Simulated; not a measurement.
{"formula": "Co2Sn3", "space_group": "C2/c", "property": "Mössbauer parameters", "of": {"nucleus": "119Sn"}, "method": {"name": "r²SCAN", "program": "dft", "known_error": "In our tests its isomer shifts missed 27 measured ones by 0.12 mm/s on average, and its splittings were typically a quarter off, and too large for tin(II)."}, "notes": ["The parameters are for atoms at rest. Velocities are for the γ ray of 23.87 keV. The splitting has the sign of eQVzz, for the excited level's tabulated quadrupole moment Q of −132 mb (Stone, IAEA, INDC(NDS)-0833, 2021). A site's number counts its element's sites in the structure's order.", "The hyperfine field rests on the calculated magnetic order, leaves out its orbital and dipolar parts, and isn't given as a value. At Sb in Pd₂MnSb it was 15% too large (Phys. Rev. C 13, OSTI 7362589).", "The isomer shift is against CaSnO₃ or SnO₂, from the density at the nucleus by a straight line that is fitted to the measured shifts of 27 sites. How well it ranks similar crystals hasn't been tested.", "Spin–orbit coupling is left out, which can move the gradients at and beside Sn. In our tests it moved some heavy elements' by next to nothing, and Bi's in Bi₂Se₃ by over half.", "The gradients are those of the magnetic state, whose order, uneven filling of the orbitals or slight distortion can give a site a gradient or an asymmetry that the structure's symmetry forbids.", "Where the asymmetry is near 1, the signs and Vzz's axis say little.", "The remaining notes are on the crystal's structure and ground state.", "r²SCAN puts the magnetic metals Cr, Fe and Co too low in energy beside many of their compounds, so one that has been made can seem unstable, most of all where that element is among its competing phases. r²SCAN puts grey tin, the reference for Sn, about 0.1 eV per atom too far below white tin, the metal (against the real difference in Mehl et al., arXiv:2010.07168). So a metal's formation energy can be about 0.1 eV too high for each Sn atom, as our fit to measured intermetallics also finds, with a wide scatter. That changes its energy above the hull only where elemental Sn is a competing phase.", "r²SCAN can give a metal moments that are too large, or that the real one lacks, and can choose the wrong order."], "structure": {"cell": {"a": 11.416, "b": 5.625, "c": 7.057, "beta": 123.09}, "sites": [["Co", "8f", 0.0679, 0.2378, 0.4893], ["Sn", "4e", 0, 0.614, 0.25], ["Sn", "8f", 0.1842, 0.095, 0.2754]], "relaxed_in": "r²SCAN", "starting_structure": "a calculated one from the Alexandria database"}, "values": {"sites": {"Sn1": {"isomer_shift_mm_per_s": 2.13, "quadrupole_splitting_mm_per_s": -2.54, "Vzz_1e21_V_per_m2": 27.2, "asymmetry": 0.89, "Vzz_axis": "at 80° to its shortest bond (to Co)", "contact_hyperfine_field_T": null}, "Sn2": {"isomer_shift_mm_per_s": 2.03, "quadrupole_splitting_mm_per_s": -2.36, "Vzz_1e21_V_per_m2": 26.8, "asymmetry": 0.61, "Vzz_axis": "at 79° to its shortest bond (to Co)", "contact_hyperfine_field_T": null}}, "mean_isomer_shift_mm_per_s": 2.06}, "ground_state": {"method": "r²SCAN", "program": "dft", "energy_above_hull_meV_per_atom": 138, "magnetic_order": "antiferromagnetic"}, "notes_on_the_results": {"notes": ["At Sn1 the calculation gives a contact hyperfine field of zero.", "At Sn2 the calculation gives a contact hyperfine field of size 0.4 T.", "By Löwdin's projections, Sn1's valence shell holds 1.54 s and 2.61 p electrons, of which the p orbital along the axis of Vzz holds 0.71 electrons, and the two across it 0.95 each on average; Sn2's valence shell holds 1.51 s and 2.64 p electrons, of which the p orbital along the axis of Vzz holds 0.71 electrons, and the two across it 0.97 each on average. These counts move charge from anions to cations, so they compare only between sites with like neighbours, and to about 0.03 electron. In our tests such counts followed large changes of a gradient, but not always those of about 10%. In a few test crystals an s electron was worth about +3.6 mm/s of shift, and a p electron −0.4."]}, "run_times": {"this_property": ["r²SCAN single point with electric field gradients, 2 runs (20 atoms, spin-polarised): 2.0 min (240 k-points) and 4.2 min (490 k-points) on 16 vCPUs (AMD EPYC).", "r²SCAN single point (20 atoms, 240 k-points, spin-polarised): 1.8 min on 16 vCPUs (AMD EPYC).", "Together these used 2.1 vCPU-hours."]}}